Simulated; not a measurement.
{"material": "amorphous Zr₆₄Ti₃₆ oxide", "nominal_atomic_percent": {"O": 66.67, "Ti": 12.0, "Zr": 21.33}, "how_its_cells_were_made": "The learned potential PET-MAD-S 1.6 cooled 6 melts of about 100 atoms (starting temperature 3500 to 4100 K) at 78 to 250 K/ps, with its pressure corrected to DFT's, to 45% of their starting temperature, and then to 300 K in a few ps. VASP, in r²SCAN+rVV10 without spin, then relaxed each glass's atoms and volume at 0 K. Springs kept the hot anions from pairing. So fast a quench leaves more disorder than a real glass has, and the composition may really crystallise or unmix.", "cell": "Number 1 of 6. One cell's values scatter about the glass's.", "atoms_in_the_cell": {"O": 66, "Ti": 12, "Zr": 21}, "structure": {"method": "A learned potential's quench, last relaxed in r²SCAN+rVV10 by our DFT code.", "cubic_cell_side_angstrom": 10.634, "positions_angstrom": {"O": [[1.2, 7.17, 4.74], [4.27, 3.13, 1.17], [4.43, 5.02, 9.62], [7.8, 7.07, 6.33], [3.55, 0.44, 10.27], [2.81, 7.34, 6.72], [3.17, 3.2, 3.49], [9.61, 9.17, 5.85], [4.17, 6.7, 4.24], [5.29, 5.07, 2.56], [2.96, 0.92, 2.06], [9.93, 6.74, 1.58], [9.33, 2.08, 10.06], [6.15, 0.24, 3.8], [4.98, 4.87, 6.8], [5.8, 1.1, 1.24], [6.07, 6.63, 0.51], [6.46, 8.09, 4.08], [1.28, 1.37, 6.99], [3.2, 8.93, 3.31], [1.66, 9.74, 5.17], [5.27, 9.04, 1.54], [1.05, 1.25, 4.08], [4.6, 10.51, 7.69], [9.2, 0.7, 4.38], [4.43, 8.83, 5.85], [1.03, 6.53, 10.38], [0.56, 2.77, 1.76], [0.75, 9.75, 2.25], [9.32, 0.8, 7.53], [8.19, 2.45, 2.3], [3.63, 2.56, 6.78], [1.26, 1.43, 9.62], [6.28, 1.62, 6.63], [10.01, 5.63, 5.68], [7.05, 2.19, 9.17], [6.65, 5.28, 4.81], [5.83, 2.98, 3.98], [0.16, 9.15, 10.21], [8.05, 8.94, 8.31], [1.28, 5.62, 2.76], [8.2, 7.99, 0.21], [2.2, 9.54, 8.23], [1.98, 4.21, 0.17], [2.99, 7.44, 9.24], [7.08, 9.93, 6.1], [9.55, 4.57, 3.02], [3.67, 0.96, 4.61], [5.5, 7.42, 7.7], [6.83, 10.4, 9.94], [7.58, 5.95, 9.29], [3.47, 2.68, 9.24], [8.25, 3.29, 4.85], [2.2, 4.97, 8.11], [9.31, 4.79, 0.03], [4.89, 8.84, 9.57], [2.29, 4.69, 5.29], [9.24, 8.35, 3.39], [10.01, 3.59, 8.0], [6.95, 4.11, 0.66], [0.11, 7.35, 7.81], [7.72, 4.12, 7.2], [3.57, 6.14, 1.3], [0.09, 3.02, 5.35], [8.5, 10.42, 1.66], [7.55, 6.25, 2.46]], "Ti": [[9.34, 3.99, 6.16], [5.09, 10.24, 0.2], [2.76, 5.94, 10.27], [5.18, 4.67, 0.7], [8.12, 6.2, 0.65], [3.94, 8.59, 7.9], [10.42, 1.89, 8.63], [3.76, 4.1, 8.06], [9.04, 8.0, 7.11], [2.05, 10.41, 3.21], [2.76, 8.27, 4.94], [1.16, 8.14, 9.18]], "Zr": [[5.83, 6.89, 5.74], [2.94, 0.95, 8.28], [6.63, 7.8, 9.42], [2.27, 2.61, 5.25], [3.17, 5.18, 3.31], [10.17, 6.53, 3.67], [0.32, 4.81, 1.14], [6.22, 3.53, 5.93], [7.3, 4.28, 3.08], [4.72, 1.71, 2.89], [1.36, 6.02, 6.54], [7.71, 1.33, 0.65], [7.32, 0.41, 7.99], [9.76, 8.89, 1.34], [9.95, 2.45, 3.38], [7.87, 9.73, 4.21], [2.45, 2.22, 0.5], [5.21, 0.09, 5.62], [8.12, 3.92, 9.2], [5.52, 7.3, 2.46], [0.03, 0.26, 5.74]]}}, "density": {"method": "The volume that VASP's r²SCAN+rVV10 gave after the learned potential's quench.", "known_error": "It was 4% from the measured density (root mean square) in 45 oxide glasses and dense films.", "g_per_cm3": 4.9}, "thermal_conductivity": {"method": "Calculated by the harmonic theory of Allen and Feldman, in r²SCAN+rVV10 without spin, by our plane-wave PAW DFT code. That relaxed the cell's atoms again at its volume, to 0.003 eV/Å, and found its force constants by perturbation theory, at 500 eV and Γ. They were interpolated to 4×4×4 wavevectors, with the long-ranged forces of the Born charges. A mode's diffusivity sums its couplings to the others by the heat flux, and we gave that sum's delta function a Gaussian's standard deviation of 1.2 meV, which is four spacings of the lower half of the modes. The modes have Bose–Einstein statistics, and the structure is frozen at every temperature. Anharmonicity, the long free paths of sound waves, any electrons' heat and a film's interfaces are left out.", "known_error": "It usually reads low, and it failed its check on films. For about 55 bulk oxide glasses at room temperature, it gave a median 0.8 of the measured value, and 0.65 to 1.1 for eight in ten. About a quarter of those were measured as diffusivities, which we multiplied by our own heat capacities. For 19 oxide and nitride films the median was 0.8 too, but that range was 0.5 to 1.6, and it predicted the changes between one laboratory's films no better than assuming none. In–Zn and In–Ga–Zn oxides read 0.45 to 0.75, and no oxide of Hf or Zr could be checked. Other temperatures are nearly unchecked, and the cold values can be much lower still, as Si₃N₄'s was at 100 K.", "cautions": ["Some of these results are doubtful; see the notes after them."], "at_300_k_w_per_m_k": 1.08, "along_x_y_and_z_at_300_k_w_per_m_k": [1.07, 1.08, 1.11], "by_temperature_w_per_m_k": {"100 K": 0.5, "150 K": 0.728, "200 K": 0.89, "250 K": 1.0, "300 K": 1.08, "400 K": 1.18, "500 K": 1.24, "600 K": 1.27}, "notes_on_the_results": {"cautions": ["In this cell, some interpolated modes away from Γ are imaginary, and are left out."]}}, "dielectric_response": {"method": "Perturbation theory in r²SCAN+rVV10 by our DFT code, on a shifted 2×2×2 mesh, with the ions' part from the harmonic modes at Γ. One soft mode can dominate that part in a cell.", "known_error": "These weren't themselves checked against measurements. In 356 oxide cells both constants were a median 2% above those of a method in VASP, whose static constant erred by about 25% against measured oxides. That one was 1.6 to 1.8 times too high for five of nine films with much La or Zr, and only 0.4 to 0.6 of the four highest measured constants, those of Nb₂O₅, SrTa₂O₆, LaLuO₃ and a bismuth borate.", "electronic_dielectric_constant": 4.94, "static_dielectric_constant": 25.0, "mean_born_charges_e": {"O": -2.59, "Ti": 4.77, "Zr": 5.43}}, "notes_on_the_results": {"remarks": ["1 of the 6 melts showed Bragg peaks at first, and ended amorphous only when cooled again, faster."]}, "run_times": ["r²SCAN+rVV10 relaxation, perturbation theory with a field and Allen–Feldman sums in our DFT code (99 atoms): 1,198 s on 16 vCPUs (Intel Xeon)."]}